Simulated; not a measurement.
{"formula": "Cs2Zr(IO3)6", "space_group": "R-3", "property": "Bader charges", "method": {"name": "r²SCAN, with Bader's analysis of the density", "program": "our DFT code", "known_error": "In our tests on over 100 crystals, our DFT code's and VASP's mean charges of an element differed by 0.01 e in the median, and by about 0.3 e at most, in perchlorates, where our DFT code's match a calculation with all the electrons."}, "notes": ["Sites are numbered by element in the order of the structure's list, and are given only where an element's atoms differ by 0.05 e or more.", "A Bader charge is not an oxidation state: in a salt it's usually smaller, and in an alloy it also counts how the atoms share the space.", "Our own script averages the atoms' charges, and gives any maximum of the density on a bond between two like atoms of a non-metal or metalloid to those atoms.", "The values leave out spin–orbit coupling.", "The remaining notes are on the crystal's structure and ground state.", "The gap in r²SCAN is typically 20 to 30% too narrow, by our tests."], "values": {"mean_charges_e": {"Cs": 0.91, "Zr": 2.76, "I": 2.71, "O": -1.16}, "charges_of_unlike_sites_e": {"O1": -1.22, "O2": -1.14, "O3": -1.12}, "mean_basin_volumes_Å3": {"Cs": 33.6, "Zr": 10.1, "I": 17.7, "O": 16.5}}, "structure": {"cell": {"a": 11.858, "c": 11.83}, "sites": [["Cs", "6c", 0, 0, 0.3377], ["Zr", "3a", 0, 0, 0], ["I", "18f", 0.0187, 0.398, 0.7788], ["O", "18f", 0.0371, 0.1537, 0.1076], ["O", "18f", 0.0362, 0.5793, 0.3574], ["O", "18f", 0.0601, 0.5416, 0.1297]], "relaxed_in": "r²SCAN", "starting_structure": "a measured one from the Crystallography Open Database"}, "ground_state": {"method": "r²SCAN", "program": "our DFT code", "energy_above_hull_meV_per_atom": 0, "magnetic_order": "none"}, "run_times": {"this_property": ["Our DFT code, r²SCAN single point with Bader charges (27 atoms, 100 k-points): 18 s on 16 vCPUs (AMD EPYC)."]}}